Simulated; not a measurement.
{"formula": "RuIn3", "space_group": "P4_2/mnm", "property": "band gap", "method": {"name": "HSE06, without phonons or spin–orbit coupling, but for the values that name the coupling", "program": "dft", "known_error": "In our tests on 13 compounds of Ru, Rh or Os without moments, to which it gave under 2.3 eV, HSE06's gap was always wider than the measured one, by 0.35 eV on average."}, "notes": ["HSE06's band edges were sought on its k-mesh, at points where the ground state's bands lie at or near their edges, and where its own levels pointed to a narrower gap. So a place that symmetry doesn't fix is usually taken from those bands, and is only rough.", "Coordinates of k are in the reciprocal axes of the conventional cell."], "values": {"band_gap_eV": 0.56, "gap_type": "indirect", "valence_top_at": "near k = (0.46, 0.42, 0.5)", "conduction_bottom_at": "near k = (0, 0, 0.4)", "least_direct_gap_eV": 1.08, "least_direct_gap_at": "near k = (0.36, 0, 0.25)", "band_gap_with_spin_orbit_eV": 0.56}, "structure": {"cell": {"a": 7.022, "c": 7.297}, "sites": [["Ru", "4f", 0.156, 0.156, 0], ["In", "4c", 0, 0.5, 0], ["In", "8j", 0.3448, 0.3448, 0.2636]], "relaxed_in": "r²SCAN", "starting_structure": "a calculated one from the Materials Project"}, "ground_state": {"method": "r²SCAN", "program": "dft", "energy_above_hull_meV_per_atom": 0, "band_gap_eV": 0.39, "magnetic_order": "none"}, "notes_on_the_results": {"notes": ["Spin–orbit coupling doesn't change the gap in r²SCAN on this structure, and so is taken not to change HSE06's."]}, "run_times": {"this_property": ["HSE06 single point with band energies (16 atoms, 54 k-points, bands at 7 k-points): 5.6 min on 16 vCPUs (AMD EPYC).", "r²SCAN+SOC single point with band energies (16 atoms, 48 k-points, with a search for the band edges): 12 min on 16 vCPUs (AMD EPYC).", "Together these used 4.7 vCPU-hours.", "Of these, the runs added for a study of the band edges with spin–orbit coupling used 3.3 vCPU-hours."]}}